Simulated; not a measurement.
{"formula": "LaMg3Sn2", "space_group": "C2/m", "property": "orbital make-up of the electronic states", "method": {"name": "r²SCAN, with Löwdin's projections of the states", "program": "our DFT code", "known_error": "In our tests on 61 crystals, our DFT code and VASP agreed within 0.05 eV on a centre and 1 point on a share nine times in ten, but another choice of orbitals often changes a share by 10 to 60% of itself, and typically moves a centre by 0.1 eV, or by 0.3 for an early metal's d and 0.7 for a metal's p."}, "notes": ["Our DFT code projects the states on free atoms' orbitals, made orthogonal by Löwdin's method, and our own script averages over energy, so counts and shares are approximate.", "A shell's centre is the mean energy of the middle 80% of its filled states, over all its element's atoms, and its marks are the means around their 10% and 90% points. Its count includes its share of the bonds, so a formally empty shell has one too.", "Energies are from the Fermi level, and states are counted down to −12 eV, or −17 for La 5d, Sn 5s and Sn 5p. A shell may have gaps between its marks, so its centre is a mean and needn't be a level. Weight in a distant band can pull a mark far out, and the centre too.", "Densities of states are of both spins, and are converged to about 5%, except beside narrow peaks and in dips. Those at the Fermi level are averaged over about 0.1 eV, so beside a steep edge they take in its tail.", "The rest of the states lies in shells that aren't named, such as most elements' outer s, or in no orbital, as between the atoms. Most metals' empty p shells aren't projected on, so their neighbours' counts and shares take in part of that weight.", "The d shell of La is wide enough to take in part of the neighbours' states, so its weight in the filled states and at the Fermi level can be too high.", "The f shell of La is empty in the free atom, so its count is mixed in from other states, and its weight in the filled states and at the Fermi level depends much on the projection.", "These states are calculated without spin–orbit coupling, which would split Sn 5p."], "structure": {"cell": {"a": 17.602, "b": 4.615, "c": 8.693, "beta": 117.59}, "sites": [["La", "4i", 0.1406, 0, 0.0572], ["Mg", "4i", 0.0519, 0, 0.3934], ["Mg", "4i", 0.3087, 0, 0.5353], ["Mg", "4i", 0.4036, 0, 0.3189], ["Sn", "4i", 0.2102, 0, 0.7334], ["Sn", "4i", 0.4804, 0, 0.8212]], "relaxed_in": "r²SCAN", "starting_structure": "a calculated one from the Alexandria database"}, "values": {"filled_shells": {"La 5d": {"electrons_per_atom": 2.3, "centre_eV": -2.08, "lower_mark_eV": -6.3, "upper_mark_eV": -0.2}, "La 4f": {"electrons_per_atom": 0.2, "centre_eV": -1.38, "lower_mark_eV": -3.9, "upper_mark_eV": -0.2}, "Sn 5s": {"electrons_per_atom": 1.6, "centre_eV": -7.84, "lower_mark_eV": -9.2, "upper_mark_eV": -3.9}, "Sn 5p": {"electrons_per_atom": 3.7, "centre_eV": -2.71, "lower_mark_eV": -4.8, "upper_mark_eV": -1.1}}, "states_at_the_fermi_level_per_eV_per_atom": 0.46, "mean_states_per_eV_per_atom_in_ranges_from_the_fermi_level": {"−1.5 to 0 eV": 0.32, "−0.3 to 0 eV": 0.4, "0 to 0.3 eV": 0.53, "0 to 1.5 eV": 1.0}, "shares_at_the_fermi_level_percent": {"La 5d": 37, "Sn 5p": 20, "La 4f": 5, "Sn 5s": 3, "the rest": 36}, "states_at_the_fermi_level_per_eV_per_atom_of_its_element": {"La 5d": 1.01, "La 4f": 0.13, "Sn 5s": 0.045, "Sn 5p": 0.27}}, "ground_state": {"method": "r²SCAN", "program": "our DFT code", "energy_above_hull_meV_per_atom": 83, "magnetic_order": "none"}, "notes_on_the_results": {"notes": ["Within 1.5 eV of the Fermi level the density of states, per eV and atom and averaged over about 0.1 eV, is highest (5.13) at the upper end of that range. Within 1.5 eV of the Fermi level it is lowest (0.24) at −0.75 eV."]}, "run_times": {"this_property": ["Our DFT code, r²SCAN single point with density of states (12 atoms, 320 k-points, 2,025-point k-mesh for the density of states): 83 s on 16 vCPUs (AMD EPYC)."]}}